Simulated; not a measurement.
{"formula": "TlTeS3", "space_group": "C2/m", "property": "band gap", "method": {"name": "HSE06, without phonons or spin–orbit coupling, but for the values that name the coupling", "program": "dft", "known_error": "In our tests on 27 semiconductors to which it gave under 1 eV, HSE06 missed the measured gap by 0.2 eV on average."}, "notes": ["HSE06's band edges were sought on its k-mesh, at points where the ground state's bands lie at or near their edges, and where its own levels pointed to a narrower gap. So a place that symmetry doesn't fix is usually taken from those bands, and is only rough.", "The change that spin–orbit coupling makes to the gap is from HSE06 made self-consistent with it.", "In our tests on 16 gaps under 4 eV, HSE06 with the coupling was 0.2 eV narrower than measured on average, and it can be 1 eV narrower in an ionic crystal.", "Coordinates of k are in the reciprocal axes of the conventional cell."], "values": {"band_gap_eV": 0.88, "gap_type": "indirect", "valence_top_at": "zone-boundary point k = (0, 0, 0.5)", "conduction_bottom_at": "near k = (0.92, 0, −0.17)", "least_direct_gap_eV": 1.38, "least_direct_gap_at": "near k = (0.92, 0, −0.17)", "band_gap_with_spin_orbit_eV": 0.83, "least_direct_gap_with_spin_orbit_eV": 1.25}, "structure": {"cell": {"a": 13.231, "b": 3.862, "c": 10.099, "beta": 96.53}, "sites": [["Tl", "4i", 0.1332, 0, 0.4196], ["Te", "4i", 0.3584, 0, 0.1472], ["S", "4i", -0.0036, 0, 0.8981], ["S", "4i", 0.266, 0, 0.8136], ["S", "4i", 0.4432, 0, 0.3664]], "relaxed_in": "r²SCAN+rVV10", "starting_structure": "a calculated one from the Alexandria database"}, "ground_state": {"method": "r²SCAN+rVV10", "program": "dft", "energy_above_hull_meV_per_atom": 46, "band_gap_eV": 0.54, "band_gap_with_spin_orbit_eV": 0.5, "magnetic_order": "none"}, "run_times": {"this_property": ["HSE06 single point with band energies, 2 runs (10 atoms): 15 s (25 k-points, bands at 2 k-points) and 34 s (60 k-points, bands at 5 k-points) on 16 vCPUs (Intel Xeon).", "HSE06+SOC single point with band energies (10 atoms, 25 k-points, bands at 2 k-points): 1.8 min on 16 vCPUs (Intel Xeon).", "Together these used 41 vCPU-minutes."]}}